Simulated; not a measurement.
{"material": "amorphous Hf₀.₇P₀.₃O₂.₁₅ on GaN", "family": "amorphous insulators on GaN and silicon carbide", "design": {"channel": "GaN", "host": "Hf", "guest": "P", "share": 0.3, "nitrogen": 0}, "what": "one periodic stack of amorphous Hf₀.₇P₀.₃O₂.₁₅ and GaN(0001), with two interfaces", "formula": "Ga120Hf24H18N120O82P10", "method": "Quenched from the melt with the learned potential PET-MAD, and partly relaxed in r²SCAN with the channel's inner planes held. The barriers use this stack's line-up, HSE06 edges for the channel, and dielectric-dependent PBE0 edges for the vibrating glass. The channel is two mirrored halves, whose backs are capped with hydrogen and face each other across a gap.", "check_against_measurements": {"summary": "Barriers for holes were compared with 18 photoemission values from three groups, mostly of simple oxides on GaN. A change of insulator within one group's values was 0.63 eV off, against 1.03 eV for predicting no change, but among the metal oxides alone it was hardly better than predicting no change. Barriers for electrons failed the same check (1.6 eV off, no better than no change), and oxynitrides, the interface's own dipole and the other properties are unchecked.", "properties": {"barrier for holes": {"bar": "missed, with an error in a change of 0.63 eV, where 0.5 was allowed and predicting no change gives 1.03", "least_change_taken_as_resolved": "0.65 eV"}}, "failed": {"barrier for electrons": "an error in a change of 1.63 eV, against a bar of 0.50 and 1.60 for predicting no change"}}, "known_limit": "Against 12 measured cases on GaN and SiC, ten of this method's conduction edges were within about 0.8 eV, as often high as low. MgO's was about 3 eV too low, and that of an oxide of Al and Ti 1.5 eV too high. So a change in the barrier for electrons between insulators was no better than predicting none.", "caveats": ["By our own rule, a cell is partly crystallised if its cations' strongest Bragg peak is over half a perfect crystal's. Glassy ones have 0.15 to 0.4 of it, and some lie between.", "The hybrid's gaps of these glasses can miss those of real films by about 2 eV either way. Silica's is 9.9 eV against a measured 8.9 (Afanas'ev and Stesmans, 2000), and MgO's barriers on GaN are 2.3 eV for holes and 0.1 for electrons, against a measured 1.2 and 2.8 (Supardan and colleagues, 2019)."], "against_photoemission": "This very pair wasn't compared. In the check's HfO₂ on GaN, the barrier for holes is 0.31 eV above the median of 2 series of measurements (whose values span 1.3 eV). This design may miss by another amount.", "quench_ps": 13.8, "partly_crystallised": false, "strongest_bragg_peak_of_the_cations": 0.319, "barriers_ev": {"electrons": 2.657, "holes": 1.406}, "r2scan_gap_at_one_k_point_ev": 2.348, "largest_force_left_ev_angstrom": 0.849, "structure_from_learned_potential": {"lattice_angstrom": [[9.567, 5.524, 0.0], [-9.567, 5.524, 0.0], [0.0, 0.0, 47.928]], "sites_fractional": [["Ga", 0.0001, 0.5006, 0.5848], ["Ga", 0.1782, 0.8437, 0.5875], ["Ga", 0.9984, 0.9984, 0.5835], ["Ga", 0.1648, 0.3295, 0.5862], ["Ga", 0.3301, 0.6616, 0.5852], ["Ga", 0.3319, 0.1719, 0.5828], ["Ga", 0.5028, 0.5022, 0.5863], ["Ga", 0.6661, 0.8311, 0.5849], ["Ga", 0.5036, 0.9997, 0.5831], ["Ga", 0.6676, 0.334, 0.5857], ["Ga", 0.8343, 0.667, 0.5845], ["Ga", 0.8344, 0.1682, 0.5871], ["N", 0.1673, 0.6719, 0.5733], ["N", 0.3379, 0.0056, 0.5718], ["N", 0.1635, 0.1664, 0.5703], ["N", 0.3326, 0.4959, 0.5726], ["N", 0.4985, 0.83, 0.5715], ["N", 0.503, 0.336, 0.5716], ["N", 0.6681, 0.6671, 0.5714], ["N", 0.8303, 0.9999, 0.5724], ["N", 0.6686, 0.1682, 0.5723], ["N", 0.8334, 0.4994, 0.5716], ["N", 0.0064, 0.8324, 0.5727], ["N", 0.0015, 0.3345, 0.572], ["Ga", 0.1666, 0.6678, 0.5318], ["Ga", 0.3333, 0.0003, 0.5309], ["Ga", 0.1661, 0.1673, 0.5305], ["Ga", 0.3331, 0.4987, 0.5317], ["Ga", 0.4999, 0.8323, 0.531], ["Ga", 0.5011, 0.3344, 0.5312], ["Ga", 0.6665, 0.6664, 0.5311], ["Ga", 0.8326, 0.0003, 0.5315], ["Ga", 0.6678, 0.1676, 0.5314], ["Ga", 0.8332, 0.4997, 0.5312], ["Ga", 0.0014, 0.8329, 0.5316], ["Ga", 0.0003, 0.3331, 0.5316], ["N", 0.0, 0.5, 0.5179], ["N", 0.1667, 0.8333, 0.5179], ["N", 0.0, 0.0, 0.5179], ["N", 0.1667, 0.3333, 0.5179], ["N", 0.3333, 0.6667, 0.5179], ["N", 0.3333, 0.1667, 0.5179], ["N", 0.5, 0.5, 0.5179], ["N", 0.6667, 0.8333, 0.5179], ["N", 0.5, 0.0, 0.5179], ["N", 0.6667, 0.3333, 0.5179], ["N", 0.8333, 0.6667, 0.5179], ["N", 0.8333, 0.1667, 0.5179], ["Ga", 0.0, 0.5, 0.477], ["Ga", 0.1667, 0.8333, 0.477], ["Ga", 0.0, 0.0, 0.477], ["Ga", 0.1667, 0.3333, 0.477], ["Ga", 0.3333, 0.6667, 0.477], ["Ga", 0.3333, 0.1667, 0.477], ["Ga", 0.5, 0.5, 0.477], ["Ga", 0.6667, 0.8333, 0.477], ["Ga", 0.5, 0.0, 0.477], ["Ga", 0.6667, 0.3333, 0.477], ["Ga", 0.8333, 0.6667, 0.477], ["Ga", 0.8333, 0.1667, 0.477], ["N", 0.1667, 0.6667, 0.4637], ["N", 0.3333, 1.0, 0.4637], ["N", 0.1667, 0.1667, 0.4637], ["N", 0.3333, 0.5, 0.4637], ["N", 0.5, 0.8333, 0.4637], ["N", 0.5, 0.3333, 0.4637], ["N", 0.6667, 0.6667, 0.4637], ["N", 0.8333, 1.0, 0.4637], ["N", 0.6667, 0.1667, 0.4637], ["N", 0.8333, 0.5, 0.4637], ["N", 0.0, 0.8333, 0.4637], ["N", 1.0, 0.3333, 0.4637], ["Ga", 0.1667, 0.6667, 0.4228], ["Ga", 0.3333, 1.0, 0.4228], ["Ga", 0.1667, 0.1667, 0.4228], ["Ga", 0.3333, 0.5, 0.4228], ["Ga", 0.5, 0.8333, 0.4228], ["Ga", 0.5, 0.3333, 0.4228], ["Ga", 0.6667, 0.6667, 0.4228], ["Ga", 0.8333, 1.0, 0.4228], ["Ga", 0.6667, 0.1667, 0.4228], ["Ga", 0.8333, 0.5, 0.4228], ["Ga", 0.0, 0.8333, 0.4228], ["Ga", 1.0, 0.3333, 0.4228], ["N", 0.0, 0.5, 0.4095], ["N", 0.1667, 0.8333, 0.4095], ["N", 0.0, 0.0, 0.4095], ["N", 0.1667, 0.3333, 0.4095], ["N", 0.3333, 0.6667, 0.4095], ["N", 0.3333, 0.1667, 0.4095], ["N", 0.5, 0.5, 0.4095], ["N", 0.6667, 0.8333, 0.4095], ["N", 0.5, 0.0, 0.4095], ["N", 0.6667, 0.3333, 0.4095], ["N", 0.8333, 0.6667, 0.4095], ["N", 0.8333, 0.1667, 0.4095], ["Ga", 0.0, 0.5, 0.3687], ["Ga", 0.1667, 0.8333, 0.3687], ["Ga", 0.0, 0.0, 0.3687], ["Ga", 0.1667, 0.3333, 0.3687], ["Ga", 0.3333, 0.6667, 0.3687], ["Ga", 0.3333, 0.1667, 0.3687], ["Ga", 0.5, 0.5, 0.3687], ["Ga", 0.6667, 0.8333, 0.3687], ["Ga", 0.5, 0.0, 0.3687], ["Ga", 0.6667, 0.3333, 0.3687], ["Ga", 0.8333, 0.6667, 0.3687], ["Ga", 0.8333, 0.1667, 0.3687], ["N", 0.1667, 0.6667, 0.3553], ["N", 0.3333, 1.0, 0.3553], ["N", 0.1667, 0.1667, 0.3553], ["N", 0.3333, 0.5, 0.3553], ["N", 0.5, 0.8333, 0.3553], ["N", 0.5, 0.3333, 0.3553], ["N", 0.6667, 0.6667, 0.3553], ["N", 0.8333, 1.0, 0.3553], ["N", 0.6667, 0.1667, 0.3553], ["N", 0.8333, 0.5, 0.3553], ["N", 0.0, 0.8333, 0.3553], ["N", 1.0, 0.3333, 0.3553], ["H", 0.3333, 1.0, 0.334], ["H", 0.1667, 0.1667, 0.334], ["H", 0.3333, 0.5, 0.334], ["H", 0.5, 0.8333, 0.334], ["H", 0.6667, 0.6667, 0.334], ["H", 0.6667, 0.1667, 0.334], ["H", 0.8333, 0.5, 0.334], ["H", 0.0, 0.8333, 0.334], ["H", 1.0, 0.3333, 0.334], ["Ga", 0.0015, 0.4936, 0.0017], ["Ga", 0.167, 0.831, 0.9963], ["Ga", 0.9998, 0.994, 0.0011], ["Ga", 0.1601, 0.3266, 0.0014], ["Ga", 0.3334, 0.6638, 0.9995], ["Ga", 0.3388, 0.1686, 0.0009], ["Ga", 0.5012, 0.503, 0.0005], ["Ga", 0.671, 0.8347, 0.0014], ["Ga", 0.4998, 0.9973, 0.9981], ["Ga", 0.664, 0.3299, 0.0011], ["Ga", 0.8369, 0.6634, 0.9997], ["Ga", 0.8268, 0.1645, 0.0034], ["N", 0.1669, 0.666, 0.0123], ["N", 0.3321, 0.9977, 0.0118], ["N", 0.1685, 0.1629, 0.0133], ["N", 0.3299, 0.4953, 0.0127], ["N", 0.5014, 0.8314, 0.0131], ["N", 0.5007, 0.3356, 0.0138], ["N", 0.6709, 0.6665, 0.0131], ["N", 0.8373, 0.0007, 0.0143], ["N", 0.6572, 0.1628, 0.0146], ["N", 0.8329, 0.4955, 0.0135], ["N", 0.0016, 0.8289, 0.0132], ["N", 0.9984, 0.3287, 0.0156], ["Ga", 0.167, 0.6676, 0.0535], ["Ga", 0.333, 0.9989, 0.0532], ["Ga", 0.167, 0.1661, 0.0542], ["Ga", 0.3329, 0.4998, 0.0539], ["Ga", 0.5002, 0.8336, 0.0538], ["Ga", 0.5002, 0.3336, 0.0544], ["Ga", 0.6678, 0.6667, 0.0541], ["Ga", 0.8343, 1.0, 0.0548], ["Ga", 0.6643, 0.1658, 0.0547], ["Ga", 0.8332, 0.4995, 0.0542], ["Ga", 0.0009, 0.8324, 0.0538], ["Ga", 0.0001, 0.3331, 0.0553], ["N", 0.0, 0.5, 0.0675], ["N", 0.1667, 0.8333, 0.0675], ["N", 0.0, 0.0, 0.0675], ["N", 0.1667, 0.3333, 0.0675], ["N", 0.3333, 0.6667, 0.0675], ["N", 0.3333, 0.1667, 0.0675], ["N", 0.5, 0.5, 0.0675], ["N", 0.6667, 0.8333, 0.0675], ["N", 0.5, 0.0, 0.0675], ["N", 0.6667, 0.3333, 0.0675], ["N", 0.8333, 0.6667, 0.0675], ["N", 0.8333, 0.1667, 0.0675], ["Ga", 0.0, 0.5, 0.1084], ["Ga", 0.1667, 0.8333, 0.1084], ["Ga", 0.0, 0.0, 0.1084], ["Ga", 0.1667, 0.3333, 0.1084], ["Ga", 0.3333, 0.6667, 0.1084], ["Ga", 0.3333, 0.1667, 0.1084], ["Ga", 0.5, 0.5, 0.1084], ["Ga", 0.6667, 0.8333, 0.1084], ["Ga", 0.5, 0.0, 0.1084], ["Ga", 0.6667, 0.3333, 0.1084], ["Ga", 0.8333, 0.6667, 0.1084], ["Ga", 0.8333, 0.1667, 0.1084], ["N", 0.1667, 0.6667, 0.1217], ["N", 0.3333, 1.0, 0.1217], ["N", 0.1667, 0.1667, 0.1217], ["N", 0.3333, 0.5, 0.1217], ["N", 0.5, 0.8333, 0.1217], ["N", 0.5, 0.3333, 0.1217], ["N", 0.6667, 0.6667, 0.1217], ["N", 0.8333, 1.0, 0.1217], ["N", 0.6667, 0.1667, 0.1217], ["N", 0.8333, 0.5, 0.1217], ["N", 0.0, 0.8333, 0.1217], ["N", 1.0, 0.3333, 0.1217], ["Ga", 0.1667, 0.6667, 0.1626], ["Ga", 0.3333, 1.0, 0.1626], ["Ga", 0.1667, 0.1667, 0.1626], ["Ga", 0.3333, 0.5, 0.1626], ["Ga", 0.5, 0.8333, 0.1626], ["Ga", 0.5, 0.3333, 0.1626], ["Ga", 0.6667, 0.6667, 0.1626], ["Ga", 0.8333, 1.0, 0.1626], ["Ga", 0.6667, 0.1667, 0.1626], ["Ga", 0.8333, 0.5, 0.1626], ["Ga", 0.0, 0.8333, 0.1626], ["Ga", 1.0, 0.3333, 0.1626], ["N", 0.0, 0.5, 0.1759], ["N", 0.1667, 0.8333, 0.1759], ["N", 0.0, 0.0, 0.1759], ["N", 0.1667, 0.3333, 0.1759], ["N", 0.3333, 0.6667, 0.1759], ["N", 0.3333, 0.1667, 0.1759], ["N", 0.5, 0.5, 0.1759], ["N", 0.6667, 0.8333, 0.1759], ["N", 0.5, 0.0, 0.1759], ["N", 0.6667, 0.3333, 0.1759], ["N", 0.8333, 0.6667, 0.1759], ["N", 0.8333, 0.1667, 0.1759], ["Ga", 0.0, 0.5, 0.2168], ["Ga", 0.1667, 0.8333, 0.2168], ["Ga", 0.0, 0.0, 0.2168], ["Ga", 0.1667, 0.3333, 0.2168], ["Ga", 0.3333, 0.6667, 0.2168], ["Ga", 0.3333, 0.1667, 0.2168], ["Ga", 0.5, 0.5, 0.2168], ["Ga", 0.6667, 0.8333, 0.2168], ["Ga", 0.5, 0.0, 0.2168], ["Ga", 0.6667, 0.3333, 0.2168], ["Ga", 0.8333, 0.6667, 0.2168], ["Ga", 0.8333, 0.1667, 0.2168], ["N", 0.1667, 0.6667, 0.2301], ["N", 0.3333, 1.0, 0.2301], ["N", 0.1667, 0.1667, 0.2301], ["N", 0.3333, 0.5, 0.2301], ["N", 0.5, 0.8333, 0.2301], ["N", 0.5, 0.3333, 0.2301], ["N", 0.6667, 0.6667, 0.2301], ["N", 0.8333, 1.0, 0.2301], ["N", 0.6667, 0.1667, 0.2301], ["N", 0.8333, 0.5, 0.2301], ["N", 0.0, 0.8333, 0.2301], ["N", 1.0, 0.3333, 0.2301], ["H", 0.3333, 1.0, 0.2514], ["H", 0.1667, 0.1667, 0.2514], ["H", 0.3333, 0.5, 0.2514], ["H", 0.5, 0.8333, 0.2514], ["H", 0.6667, 0.6667, 0.2514], ["H", 0.6667, 0.1667, 0.2514], ["H", 0.8333, 0.5, 0.2514], ["H", 0.0, 0.8333, 0.2514], ["H", 1.0, 0.3333, 0.2514], ["Hf", 0.4719, 0.7701, 0.6458], ["O", 0.6651, 0.3482, 0.6247], ["O", 0.1667, 0.9925, 0.8276], ["O", 0.2191, 0.0203, 0.7626], ["Hf", 0.5152, 0.3836, 0.9382], ["O", 0.8104, 0.8905, 0.669], ["O", 0.3178, 0.2049, 0.6202], ["Hf", 0.825, 0.609, 0.8824], ["Hf", 0.1914, 0.9024, 0.796], ["O", 0.0921, 0.3281, 0.7353], ["O", 0.111, 0.2754, 0.9636], ["O", 0.149, 0.436, 0.6802], ["O", 0.1338, 0.3007, 0.625], ["O", 0.2574, 0.6627, 0.7192], ["O", 0.9413, 0.32, 0.7768], ["O", 0.357, 0.2109, 0.9605], ["P", 0.858, 0.0251, 0.6847], ["O", 0.6236, 0.3824, 0.7382], ["O", 0.984, 0.8011, 0.8857], ["O", 0.4811, 0.9741, 0.9602], ["O", 0.435, 0.8518, 0.857], ["O", 0.403, 0.89, 0.6671], ["O", 0.9865, 0.151, 0.6696], ["O", 0.1092, 0.7256, 0.6766], ["O", 0.7534, 0.6224, 0.7634], ["O", 0.0809, 0.2209, 0.9121], ["Hf", 0.4246, 0.2003, 0.7462], ["O", 0.1878, 0.5278, 0.7689], ["P", 0.6502, 0.45, 0.7674], ["O", 0.2342, 0.1882, 0.7252], ["O", 0.1719, 0.683, 0.8574], ["O", 0.3158, 0.2963, 0.6719], ["O", 0.0257, 0.9818, 0.9622], ["P", 0.0358, 0.809, 0.6829], ["Hf", 0.2493, 0.3642, 0.7068], ["O", 0.734, 0.6659, 0.8538], ["Hf", 0.0868, 0.5574, 0.6997], ["O", 0.7911, 0.1684, 0.9668], ["P", 0.3911, 0.9782, 0.6428], ["O", 0.6905, 0.4763, 0.9125], ["O", 0.9819, 0.4471, 0.9641], ["Hf", 0.0643, 0.5344, 0.8878], ["O", 0.4416, 0.1235, 0.6539], ["Hf", 0.0681, 0.0007, 0.7343], ["O", 0.1928, 0.4355, 0.884], ["O", 0.2872, 0.7539, 0.9014], ["O", 0.9029, 0.5029, 0.8659], ["Hf", 0.1451, 0.132, 0.6451], ["O", 0.5095, 0.1494, 0.7753], ["O", 0.9167, 0.8829, 0.7639], ["Hf", 0.3856, 0.6588, 0.7485], ["Hf", 0.9898, 0.3306, 0.6467], ["Hf", 0.1114, 0.9857, 0.8666], ["O", 0.716, 0.1406, 0.7418], ["Hf", 0.1721, 0.1494, 0.9424], ["O", 0.902, 0.418, 0.6741], ["Hf", 0.8476, 0.4769, 0.9425], ["O", 0.7076, 0.8553, 0.964], ["O", 0.823, 0.6563, 0.6229], ["O", 0.9121, 0.9235, 0.8473], ["O", 0.3404, 0.6643, 0.9614], ["O", 0.6542, 0.8287, 0.8379], ["Hf", 0.7161, 0.2095, 0.7788], ["O", 0.6534, 0.4884, 0.6675], ["Hf", 0.0159, 0.8229, 0.9328], ["Hf", 0.5138, 0.8682, 0.8142], ["O", 0.9867, 0.4801, 0.736], ["P", 0.2045, 0.3075, 0.8918], ["O", 0.1642, 0.8322, 0.9576], ["O", 0.8333, 0.0361, 0.9258], ["O", 0.319, 0.6481, 0.6232], ["O", 0.8736, 0.6527, 0.9615], ["O", 0.9172, 0.0192, 0.7134], ["P", 0.7383, 0.8808, 0.9327], ["O", 0.1455, 0.0143, 0.9128], ["O", 0.1048, 0.9583, 0.6715], ["O", 0.5927, 0.8277, 0.919], ["O", 0.4807, 0.7331, 0.7855], ["O", 0.8099, 0.7999, 0.9226], ["O", 0.2701, 0.936, 0.8726], ["O", 0.9166, 0.3676, 0.9132], ["O", 0.6407, 0.7997, 0.6233], ["O", 0.7383, 0.0567, 0.6861], ["O", 0.6635, 0.0547, 0.8048], ["P", 0.7736, 0.8024, 0.8377], ["O", 0.3346, 0.863, 0.8043], ["Hf", 0.9377, 0.242, 0.9405], ["O", 0.501, 0.9721, 0.6222], ["O", 0.0114, 0.9957, 0.6208], ["Hf", 0.4193, 0.8158, 0.9362], ["O", 0.3336, 0.3367, 0.9112], ["O", 0.9897, 0.7342, 0.7897], ["O", 0.8384, 0.1892, 0.6247], ["O", 0.3976, 0.5071, 0.7283], ["O", 0.8837, 0.705, 0.6741], ["Hf", 0.4828, 0.3349, 0.6474], ["Hf", 0.6967, 0.6897, 0.6526], ["O", 0.4529, 0.0976, 0.717], ["P", 0.2972, 0.8137, 0.8704], ["O", 0.5189, 0.5036, 0.6246], ["Hf", 0.8248, 0.501, 0.647], ["O", 0.5085, 0.412, 0.7784], ["O", 0.981, 0.4868, 0.6234], ["O", 0.1925, 0.2088, 0.8684], ["O", 0.7409, 0.4112, 0.7852], ["O", 0.6557, 0.3526, 0.9614], ["O", 0.9874, 0.6274, 0.9153], ["O", 0.2504, 0.9079, 0.6269], ["O", 0.5272, 0.6712, 0.6711], ["Hf", 0.5822, 0.0224, 0.7148], ["O", 0.5182, 0.8449, 0.7312], ["P", 0.0517, 0.4133, 0.7556], ["P", 0.8656, 0.7489, 0.7805], ["O", 0.0403, 0.8291, 0.7153], ["O", 0.5155, 0.516, 0.962], ["O", 0.7845, 0.758, 0.8063]]}, "structure_after_r2scan": {"lattice_angstrom": [[9.567, 5.524, 0.0], [-9.567, 5.524, 0.0], [0.0, 0.0, 47.928]], "sites_fractional": [["Ga", 1.0, 0.5027, 0.5848], ["Ga", 0.1777, 0.8447, 0.5875], ["Ga", 0.9985, 0.0011, 0.5831], ["Ga", 0.1647, 0.3321, 0.5866], ["Ga", 0.3308, 0.6639, 0.5852], ["Ga", 0.3308, 0.1734, 0.583], ["Ga", 0.5028, 0.5042, 0.5857], ["Ga", 0.6663, 0.8331, 0.5844], ["Ga", 0.5032, 0.0018, 0.5833], ["Ga", 0.6677, 0.3359, 0.5856], ["Ga", 0.8341, 0.6691, 0.5843], ["Ga", 0.8347, 0.1708, 0.5871], ["N", 0.1676, 0.6734, 0.5732], ["N", 0.3377, 0.0072, 0.5719], ["N", 0.1638, 0.1695, 0.5703], ["N", 0.3323, 0.4979, 0.5726], ["N", 0.4985, 0.8325, 0.5715], ["N", 0.5027, 0.3372, 0.5716], ["N", 0.6683, 0.6691, 0.5711], ["N", 0.8303, 0.0024, 0.5721], ["N", 0.6684, 0.1698, 0.5724], ["N", 0.8334, 0.5015, 0.5716], ["N", 0.0065, 0.8348, 0.5727], ["N", 0.0017, 0.3368, 0.5721], ["Ga", 0.1666, 0.668, 0.5318], ["Ga", 0.3334, 0.0006, 0.5311], ["Ga", 0.1662, 0.1679, 0.5305], ["Ga", 0.3328, 0.4988, 0.5317], ["Ga", 0.4998, 0.8327, 0.5311], ["Ga", 0.5011, 0.3344, 0.5312], ["Ga", 0.6666, 0.6667, 0.5309], ["Ga", 0.8325, 0.0008, 0.5314], ["Ga", 0.6677, 0.1678, 0.5315], ["Ga", 0.8332, 0.4999, 0.5312], ["Ga", 0.0015, 0.8332, 0.5316], ["Ga", 0.0005, 0.3334, 0.5317], ["N", 0.0, 0.5, 0.5179], ["N", 0.1667, 0.8333, 0.5179], ["N", 0.0, 0.0, 0.5179], ["N", 0.1667, 0.3333, 0.5179], ["N", 0.3333, 0.6667, 0.5179], ["N", 0.3333, 0.1667, 0.5179], ["N", 0.5, 0.5, 0.5179], ["N", 0.6667, 0.8333, 0.5179], ["N", 0.5, 0.0, 0.5179], ["N", 0.6667, 0.3333, 0.5179], ["N", 0.8333, 0.6667, 0.5179], ["N", 0.8333, 0.1667, 0.5179], ["Ga", 0.0, 0.5, 0.477], ["Ga", 0.1667, 0.8333, 0.477], ["Ga", 0.0, 0.0, 0.477], ["Ga", 0.1667, 0.3333, 0.477], ["Ga", 0.3333, 0.6667, 0.477], ["Ga", 0.3333, 0.1667, 0.477], ["Ga", 0.5, 0.5, 0.477], ["Ga", 0.6667, 0.8333, 0.477], ["Ga", 0.5, 0.0, 0.477], ["Ga", 0.6667, 0.3333, 0.477], ["Ga", 0.8333, 0.6667, 0.477], ["Ga", 0.8333, 0.1667, 0.477], ["N", 0.1667, 0.6667, 0.4637], ["N", 0.3333, 1.0, 0.4637], ["N", 0.1667, 0.1667, 0.4637], ["N", 0.3333, 0.5, 0.4637], ["N", 0.5, 0.8333, 0.4637], ["N", 0.5, 0.3333, 0.4637], ["N", 0.6667, 0.6667, 0.4637], ["N", 0.8333, 1.0, 0.4637], ["N", 0.6667, 0.1667, 0.4637], ["N", 0.8333, 0.5, 0.4637], ["N", 0.0, 0.8333, 0.4637], ["N", 1.0, 0.3333, 0.4637], ["Ga", 0.1667, 0.6667, 0.4228], ["Ga", 0.3333, 1.0, 0.4228], ["Ga", 0.1667, 0.1667, 0.4228], ["Ga", 0.3333, 0.5, 0.4228], ["Ga", 0.5, 0.8333, 0.4228], ["Ga", 0.5, 0.3333, 0.4228], ["Ga", 0.6667, 0.6667, 0.4228], ["Ga", 0.8333, 1.0, 0.4228], ["Ga", 0.6667, 0.1667, 0.4228], ["Ga", 0.8333, 0.5, 0.4228], ["Ga", 0.0, 0.8333, 0.4228], ["Ga", 1.0, 0.3333, 0.4228], ["N", 0.0, 0.5, 0.4095], ["N", 0.1667, 0.8333, 0.4095], ["N", 0.0, 0.0, 0.4095], ["N", 0.1667, 0.3333, 0.4095], ["N", 0.3333, 0.6667, 0.4095], ["N", 0.3333, 0.1667, 0.4095], ["N", 0.5, 0.5, 0.4095], ["N", 0.6667, 0.8333, 0.4095], ["N", 0.5, 0.0, 0.4095], ["N", 0.6667, 0.3333, 0.4095], ["N", 0.8333, 0.6667, 0.4095], ["N", 0.8333, 0.1667, 0.4095], ["Ga", 0.0, 0.5, 0.3687], ["Ga", 0.1667, 0.8333, 0.3687], ["Ga", 0.0, 0.0, 0.3687], ["Ga", 0.1667, 0.3333, 0.3687], ["Ga", 0.3333, 0.6667, 0.3687], ["Ga", 0.3333, 0.1667, 0.3687], ["Ga", 0.5, 0.5, 0.3687], ["Ga", 0.6667, 0.8333, 0.3687], ["Ga", 0.5, 0.0, 0.3687], ["Ga", 0.6667, 0.3333, 0.3687], ["Ga", 0.8333, 0.6667, 0.3687], ["Ga", 0.8333, 0.1667, 0.3687], ["N", 0.1667, 0.6667, 0.3553], ["N", 0.3333, 1.0, 0.3553], ["N", 0.1667, 0.1667, 0.3553], ["N", 0.3333, 0.5, 0.3553], ["N", 0.5, 0.8333, 0.3553], ["N", 0.5, 0.3333, 0.3553], ["N", 0.6667, 0.6667, 0.3553], ["N", 0.8333, 1.0, 0.3553], ["N", 0.6667, 0.1667, 0.3553], ["N", 0.8333, 0.5, 0.3553], ["N", 0.0, 0.8333, 0.3553], ["N", 1.0, 0.3333, 0.3553], ["H", 0.3333, 1.0, 0.334], ["H", 0.1667, 0.1667, 0.334], ["H", 0.3333, 0.5, 0.334], ["H", 0.5, 0.8333, 0.334], ["H", 0.6667, 0.6667, 0.334], ["H", 0.6667, 0.1667, 0.334], ["H", 0.8333, 0.5, 0.334], ["H", 0.0, 0.8333, 0.334], ["H", 1.0, 0.3333, 0.334], ["Ga", 0.9999, 0.4922, 0.0011], ["Ga", 0.1683, 0.8302, 0.9965], ["Ga", 0.0005, 0.9927, 0.0007], ["Ga", 0.1584, 0.3249, 0.0013], ["Ga", 0.3333, 0.6625, 0.9997], ["Ga", 0.3383, 0.1684, 0.0006], ["Ga", 0.5013, 0.5027, 0.0008], ["Ga", 0.6726, 0.8337, 0.0011], ["Ga", 0.5012, 0.9975, 0.9985], ["Ga", 0.6633, 0.3299, 0.0009], ["Ga", 0.8377, 0.6642, 0.9993], ["Ga", 0.8271, 0.1636, 0.0033], ["N", 0.1664, 0.6642, 0.0123], ["N", 0.3329, 0.9979, 0.0119], ["N", 0.1681, 0.1621, 0.0133], ["N", 0.3291, 0.4935, 0.0129], ["N", 0.5029, 0.8307, 0.013], ["N", 0.5002, 0.3349, 0.0139], ["N", 0.6713, 0.6656, 0.0134], ["N", 0.8382, 0.0001, 0.0142], ["N", 0.6586, 0.1638, 0.0147], ["N", 0.8326, 0.4956, 0.0134], ["N", 0.0027, 0.8286, 0.0132], ["N", 0.9978, 0.3282, 0.0155], ["Ga", 0.1666, 0.6672, 0.0534], ["Ga", 0.3329, 0.9991, 0.0532], ["Ga", 0.167, 0.166, 0.0542], ["Ga", 0.3327, 0.4994, 0.054], ["Ga", 0.5005, 0.8335, 0.0538], ["Ga", 0.5001, 0.3335, 0.0544], ["Ga", 0.668, 0.6666, 0.0541], ["Ga", 0.8344, 0.9999, 0.0546], ["Ga", 0.6645, 0.1661, 0.0547], ["Ga", 0.8332, 0.4996, 0.054], ["Ga", 0.0008, 0.8323, 0.0537], ["Ga", 0.0, 0.3332, 0.0552], ["N", 0.0, 0.5, 0.0675], ["N", 0.1667, 0.8333, 0.0675], ["N", 0.0, 0.0, 0.0675], ["N", 0.1667, 0.3333, 0.0675], ["N", 0.3333, 0.6667, 0.0675], ["N", 0.3333, 0.1667, 0.0675], ["N", 0.5, 0.5, 0.0675], ["N", 0.6667, 0.8333, 0.0675], ["N", 0.5, 0.0, 0.0675], ["N", 0.6667, 0.3333, 0.0675], ["N", 0.8333, 0.6667, 0.0675], ["N", 0.8333, 0.1667, 0.0675], ["Ga", 0.0, 0.5, 0.1084], ["Ga", 0.1667, 0.8333, 0.1084], ["Ga", 0.0, 0.0, 0.1084], ["Ga", 0.1667, 0.3333, 0.1084], ["Ga", 0.3333, 0.6667, 0.1084], ["Ga", 0.3333, 0.1667, 0.1084], ["Ga", 0.5, 0.5, 0.1084], ["Ga", 0.6667, 0.8333, 0.1084], ["Ga", 0.5, 0.0, 0.1084], ["Ga", 0.6667, 0.3333, 0.1084], ["Ga", 0.8333, 0.6667, 0.1084], ["Ga", 0.8333, 0.1667, 0.1084], ["N", 0.1667, 0.6667, 0.1217], ["N", 0.3333, 1.0, 0.1217], ["N", 0.1667, 0.1667, 0.1217], ["N", 0.3333, 0.5, 0.1217], ["N", 0.5, 0.8333, 0.1217], ["N", 0.5, 0.3333, 0.1217], ["N", 0.6667, 0.6667, 0.1217], ["N", 0.8333, 1.0, 0.1217], ["N", 0.6667, 0.1667, 0.1217], ["N", 0.8333, 0.5, 0.1217], ["N", 0.0, 0.8333, 0.1217], ["N", 1.0, 0.3333, 0.1217], ["Ga", 0.1667, 0.6667, 0.1626], ["Ga", 0.3333, 1.0, 0.1626], ["Ga", 0.1667, 0.1667, 0.1626], ["Ga", 0.3333, 0.5, 0.1626], ["Ga", 0.5, 0.8333, 0.1626], ["Ga", 0.5, 0.3333, 0.1626], ["Ga", 0.6667, 0.6667, 0.1626], ["Ga", 0.8333, 1.0, 0.1626], ["Ga", 0.6667, 0.1667, 0.1626], ["Ga", 0.8333, 0.5, 0.1626], ["Ga", 0.0, 0.8333, 0.1626], ["Ga", 1.0, 0.3333, 0.1626], ["N", 0.0, 0.5, 0.1759], ["N", 0.1667, 0.8333, 0.1759], ["N", 0.0, 0.0, 0.1759], ["N", 0.1667, 0.3333, 0.1759], ["N", 0.3333, 0.6667, 0.1759], ["N", 0.3333, 0.1667, 0.1759], ["N", 0.5, 0.5, 0.1759], ["N", 0.6667, 0.8333, 0.1759], ["N", 0.5, 0.0, 0.1759], ["N", 0.6667, 0.3333, 0.1759], ["N", 0.8333, 0.6667, 0.1759], ["N", 0.8333, 0.1667, 0.1759], ["Ga", 0.0, 0.5, 0.2168], ["Ga", 0.1667, 0.8333, 0.2168], ["Ga", 0.0, 0.0, 0.2168], ["Ga", 0.1667, 0.3333, 0.2168], ["Ga", 0.3333, 0.6667, 0.2168], ["Ga", 0.3333, 0.1667, 0.2168], ["Ga", 0.5, 0.5, 0.2168], ["Ga", 0.6667, 0.8333, 0.2168], ["Ga", 0.5, 0.0, 0.2168], ["Ga", 0.6667, 0.3333, 0.2168], ["Ga", 0.8333, 0.6667, 0.2168], ["Ga", 0.8333, 0.1667, 0.2168], ["N", 0.1667, 0.6667, 0.2301], ["N", 0.3333, 1.0, 0.2301], ["N", 0.1667, 0.1667, 0.2301], ["N", 0.3333, 0.5, 0.2301], ["N", 0.5, 0.8333, 0.2301], ["N", 0.5, 0.3333, 0.2301], ["N", 0.6667, 0.6667, 0.2301], ["N", 0.8333, 1.0, 0.2301], ["N", 0.6667, 0.1667, 0.2301], ["N", 0.8333, 0.5, 0.2301], ["N", 0.0, 0.8333, 0.2301], ["N", 1.0, 0.3333, 0.2301], ["H", 0.3333, 1.0, 0.2514], ["H", 0.1667, 0.1667, 0.2514], ["H", 0.3333, 0.5, 0.2514], ["H", 0.5, 0.8333, 0.2514], ["H", 0.6667, 0.6667, 0.2514], ["H", 0.6667, 0.1667, 0.2514], ["H", 0.8333, 0.5, 0.2514], ["H", 0.0, 0.8333, 0.2514], ["H", 1.0, 0.3333, 0.2514], ["Hf", 0.4767, 0.78, 0.6454], ["O", 0.6656, 0.3524, 0.6245], ["O", 0.1994, 0.028, 0.8284], ["O", 0.1976, 0.0544, 0.7626], ["Hf", 0.5108, 0.3856, 0.9383], ["O", 0.8125, 0.8973, 0.6669], ["O", 0.3141, 0.2064, 0.6201], ["Hf", 0.8183, 0.6273, 0.8845], ["Hf", 0.2411, 0.9616, 0.795], ["O", 0.0755, 0.2592, 0.7387], ["O", 0.1019, 0.2692, 0.964], ["O", 0.1442, 0.4418, 0.6837], ["O", 0.1341, 0.3111, 0.6255], ["O", 0.2235, 0.6573, 0.7284], ["O", 0.9186, 0.2681, 0.7771], ["O", 0.354, 0.2127, 0.9608], ["P", 0.8401, 0.0257, 0.6831], ["O", 0.5763, 0.3823, 0.7466], ["O", 0.9969, 0.8064, 0.8853], ["O", 0.4872, 0.9749, 0.9608], ["O", 0.4289, 0.8341, 0.8577], ["O", 0.4009, 0.8937, 0.6676], ["O", 0.9757, 0.1553, 0.67], ["O", 0.1069, 0.7395, 0.6854], ["O", 0.7899, 0.62, 0.7662], ["O", 0.0766, 0.22, 0.912], ["Hf", 0.3973, 0.1838, 0.7437], ["O", 0.1713, 0.4699, 0.7689], ["P", 0.6473, 0.4579, 0.7745], ["O", 0.2286, 0.1746, 0.7177], ["O", 0.1664, 0.6777, 0.861], ["O", 0.3182, 0.3105, 0.6701], ["O", 0.0341, 0.979, 0.9621], ["P", 0.0318, 0.8245, 0.6851], ["Hf", 0.2458, 0.3588, 0.7052], ["O", 0.7325, 0.6867, 0.8561], ["Hf", 0.0727, 0.5532, 0.7038], ["O", 0.7854, 0.1547, 0.9668], ["P", 0.3888, 0.9813, 0.6431], ["O", 0.6858, 0.4809, 0.9137], ["O", 0.9711, 0.438, 0.9639], ["Hf", 0.0347, 0.5189, 0.8859], ["O", 0.438, 0.1266, 0.6539], ["Hf", 0.0447, 0.0373, 0.7366], ["O", 0.1819, 0.4338, 0.8839], ["O", 0.2983, 0.7715, 0.9036], ["O", 0.8794, 0.5077, 0.8661], ["Hf", 0.1419, 0.1356, 0.6454], ["O", 0.447, 0.12, 0.7778], ["O", 0.8995, 0.8853, 0.7637], ["Hf", 0.3681, 0.6434, 0.7507], ["Hf", 0.9887, 0.3374, 0.6471], ["Hf", 0.1246, 0.995, 0.8662], ["O", 0.6795, 0.1227, 0.7402], ["Hf", 0.1703, 0.1509, 0.9421], ["O", 0.9022, 0.4276, 0.6742], ["Hf", 0.8404, 0.4752, 0.9422], ["O", 0.7292, 0.8426, 0.9648], ["O", 0.8216, 0.6604, 0.6224], ["O", 0.9291, 0.9331, 0.8463], ["O", 0.3405, 0.6611, 0.9618], ["O", 0.6769, 0.8565, 0.8347], ["Hf", 0.7063, 0.1935, 0.7777], ["O", 0.6528, 0.4927, 0.6671], ["Hf", 0.0307, 0.8244, 0.9325], ["Hf", 0.5002, 0.8547, 0.8155], ["O", 0.9732, 0.4164, 0.7348], ["P", 0.2008, 0.3113, 0.892], ["O", 0.1732, 0.8282, 0.9578], ["O", 0.8386, 0.0266, 0.9266], ["O", 0.3231, 0.6558, 0.6231], ["O", 0.8804, 0.6552, 0.9616], ["O", 0.8797, 0.0185, 0.7131], ["P", 0.7448, 0.8711, 0.9333], ["O", 0.1556, 0.0186, 0.913], ["O", 0.1077, 0.9623, 0.6689], ["O", 0.5965, 0.8198, 0.9217], ["O", 0.4619, 0.7174, 0.7869], ["O", 0.8134, 0.7905, 0.9207], ["O", 0.2771, 0.937, 0.8715], ["O", 0.898, 0.3576, 0.9133], ["O", 0.6419, 0.804, 0.6226], ["O", 0.7111, 0.0438, 0.6819], ["O", 0.6375, 0.0434, 0.804], ["P", 0.7866, 0.8168, 0.837], ["O", 0.3265, 0.856, 0.8057], ["Hf", 0.9302, 0.2366, 0.9402], ["O", 0.5007, 0.978, 0.6226], ["O", 0.0097, 0.0074, 0.6202], ["Hf", 0.4223, 0.8152, 0.9373], ["O", 0.3292, 0.3442, 0.9122], ["O", 0.0285, 0.7869, 0.7891], ["O", 0.8402, 0.1983, 0.6245], ["O", 0.3831, 0.4975, 0.7285], ["O", 0.8856, 0.7135, 0.6736], ["Hf", 0.4833, 0.3402, 0.6466], ["Hf", 0.6979, 0.6954, 0.6526], ["O", 0.4305, 0.0773, 0.7168], ["P", 0.2966, 0.8101, 0.8719], ["O", 0.5184, 0.5066, 0.6238], ["Hf", 0.8248, 0.5077, 0.6469], ["O", 0.5558, 0.4828, 0.7929], ["O", 0.9815, 0.4938, 0.6234], ["O", 0.1964, 0.2147, 0.8691], ["O", 0.724, 0.3833, 0.7859], ["O", 0.6507, 0.3511, 0.9617], ["O", 0.9842, 0.6239, 0.9151], ["O", 0.2493, 0.9072, 0.627], ["O", 0.5295, 0.6797, 0.6707], ["Hf", 0.5546, 0.9969, 0.7125], ["O", 0.4966, 0.8227, 0.7299], ["P", 0.0356, 0.3567, 0.7564], ["P", 0.8848, 0.7633, 0.7811], ["O", 0.021, 0.8673, 0.7152], ["O", 0.5154, 0.5181, 0.9624], ["O", 0.7994, 0.7545, 0.8079]]}, "definitions": "The barrier for holes is the channel's valence edge less the insulator's, and that for electrons is the insulator's conduction edge less the channel's. By our own rule, the glass's valence edge passes over one filled level for every 20 anions, which in oxides usually puts it 0.2 to 0.7 eV under the highest, and with nitrogen can put it further. Its conduction edge passes over up to as many empty levels that are spread over fewer than ten atoms.", "run_times": ["r²SCAN and HSE06 on the channel's crystal (4 atoms): 11 s on 16 vCPUs (Intel Xeon).", "melt, quench and vibrations of the glass with PET-MAD, 6 runs (104 atoms): 1,582 to 1,997 s each on 4 vCPUs (AMD EPYC).", "r²SCAN relaxation of the glass in the DFT code, 6 runs (104 atoms): 281 to 667 s each on 16 vCPUs (AMD EPYC, Intel Xeon).", "levels of the glass in the DFT code, once with HSE06 and twice with dielectric-dependent PBE0, 6 runs (104 atoms): 395 to 1,050 s each on 16 vCPUs (AMD EPYC, Intel Xeon).", "melt and quench of the insulator on the channel with PET-MAD, 10 runs (284 atoms): 604 to 2,083 s each on 16 vCPUs (AMD EPYC, Intel Xeon).", "r²SCAN relaxation of the stack in the DFT code, 10 runs (374 atoms): 382 to 933 s each on 16 vCPUs (AMD EPYC, Intel Xeon)."]}